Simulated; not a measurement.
{"formula": "NaSrHfSbO6", "space_group": "F-43m", "property": "spin–orbit splittings at the band edges", "method": {"name": "r²SCAN with spin–orbit coupling", "program": "dft", "known_error": "In our tests on 11 semiconductors with no atom heavier than tellurium, r²SCAN's split-off energies were typically 5% under the measured ones (in Carrier and Wei, arXiv:cond-mat/0403409), while its gaps are usually too narrow, and its spin splittings have had only one test against measurement (Sakano et al., arXiv:1205.3005)."}, "notes": ["The bands, and so the gap, were made self-consistent with spin–orbit coupling, with no atom moved.", "The remaining notes are on the crystal's structure and ground state.", "The gap in r²SCAN is typically 20 to 30% too narrow, by our tests."], "structure": {"cell": {"a": 8.035}, "sites": [["Na", "4a", 0, 0, 0], ["Sr", "4b", 0.5, 0.5, 0.5], ["Hf", "4c", 0.25, 0.25, 0.25], ["Sb", "4d", 0.75, 0.75, 0.75], ["O", "24g", 0.5054, 0.25, 0.25]], "relaxed_in": "r²SCAN", "starting_structure": "a calculated one from the Materials Project"}, "values": {"r²SCAN_gap_without_the_coupling_eV": 4.45, "r²SCAN_gap_with_the_coupling_eV": 4.45, "valence_top_at": "Γ", "conduction_bottom_at": "Γ", "valence_split_off_energy_eV": 0.018, "valence_spin_splitting_meV": 0, "conduction_spin_splitting_meV": 0, "conduction_spin_splitting_coefficient_α_eV_Å": "under 0.05"}, "ground_state": {"method": "r²SCAN", "program": "dft", "energy_above_hull_meV_per_atom": 9, "magnetic_order": "none"}, "notes_on_the_results": {"notes": ["Without the coupling, the valence edge at Γ is a threefold level. With it, the edge there is fourfold, counting spins, and a twofold level lies 18 meV lower, which is the split-off energy.", "Without the coupling, the conduction edge isn't a threefold level that lies clear of the other bands, so it gets no split-off energy.", "Spins at the valence edge: the band's two branches lie within 1 meV of each other. At Γ the level is fourfold, or nearly, so no one linear coefficient describes it.", "Spins at the conduction edge: the band's two branches lie within 1 meV of each other. Near Γ they have no splitting that is linear in k, or one with a coefficient under 0.05 eV Å."]}, "run_times": {"this_property": ["r²SCAN+SOC single point with band energies (10 atoms, 4×4×4 k-mesh, with a search for the band edges over many further k-points): 13 s on 16 vCPUs (Intel Xeon)."]}}